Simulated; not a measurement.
{"material": "amorphous Ta₀.₈Sc₀.₂O₁.₆₇N₀.₄₂ on Si", "family": "amorphous insulators on silicon, germanium and other cubic channels", "design": {"channel": "Si", "host": "Ta", "guest": "Sc", "share": 0.2, "nitrogen": 0.2}, "what": "one cell of amorphous Ta₀.₈Sc₀.₂O₁.₆₇N₀.₄₂", "formula": "Sc6Ta25N13O52", "method": "Quenched from the melt with the learned potential PET-MAD, which also gave the vibrations, and relaxed with its cell in r²SCAN (our DFT code). The gap with vibrations is from one snapshot, so its difference from the gap at rest is noisy. A gap is at Γ. It passes over one filled level for every 20 anions, and up to as many empty ones that are spread over fewer than ten atoms. The optical permittivity is from r²SCAN in VASP.", "check_against_measurements": {"summary": "This method failed its check, against internal photoemission from one group on 12 channels and photoemission from seven groups on silicon. Between channels, a change in the insulator's conduction edge over the channel's valence edge was 0.68 eV off (root mean square), where 0.5 was allowed and predicting no change gives 0.70. A change of insulator was 0.69 eV off for electrons, against 0.64, and 0.87 for holes, against 0.92. Without silica, both were about twice as far off as predicting no change. Against internal photoemission, the conduction edges of insulators other than silica lay 0.5 eV too low on silicon, on average, and 0.5 eV too high on germanium. Barriers for holes were 0.7 eV too high on average, and Al₂O₃'s and HfO₂'s on silicon 0.9 to 2.3 eV too high. Nine of the alloy channels weren't compared, SiGe among them. The channel's gap, which the barrier for electrons subtracts, is unchecked, as are the density, the permittivity and the bonds.", "properties": {}}, "caveats": ["By our own rule, a cell is partly crystallised if its cations' strongest Bragg peak is over half a perfect crystal's. Glassy ones have 0.15 to 0.4 of it, and some lie between.", "The hybrid's gaps of these glasses can miss those of real films by about 2 eV either way. Silica's is 9.9 eV against a measured 8.9 (Afanas'ev and Stesmans, 2000)."], "quench_ps": 14.4, "partly_crystallised": false, "density_g_cm3": 6.735, "optical_permittivity_zz": 4.623, "gap_ev": {"r2scan": 3.141, "hse06": 3.965, "dielectric_dependent_pbe0": 4.453, "dielectric_dependent_pbe0_with_vibrations": 4.268}, "cations": {"Sc": {"anions_around": 6.0, "median_bond_angstrom": 2.142}, "Ta": {"anions_around": 5.48, "median_bond_angstrom": 1.962}}, "largest_force_left_ev_angstrom": 0.036, "structure_from_learned_potential": {"lattice_angstrom": [[11.273, 0.0, 0.0], [0.0, 11.273, 0.0], [0.0, 0.0, 11.273]], "sites_fractional": [["Sc", 0.4278, 0.3582, 0.6373], ["O", 0.4384, 0.5052, 0.736], ["N", 0.7433, 0.7215, 0.0829], ["O", 0.4916, 0.5436, 0.4134], ["Ta", 0.7652, 0.3573, 0.6869], ["Ta", 0.5655, 0.3932, 0.9189], ["Ta", 0.2864, 0.4405, 0.0622], ["Ta", 0.2886, 0.8517, 0.3637], ["O", 0.5452, 0.031, 0.7044], ["O", 0.3426, 0.4572, 0.2233], ["N", 0.2798, 0.4928, 0.5646], ["Ta", 0.5658, 0.0946, 0.0916], ["N", 0.4675, 0.1585, 0.2282], ["O", 0.1652, 0.4033, 0.3876], ["N", 0.2943, 0.9304, 0.5082], ["Ta", 0.9397, 0.1183, 0.5922], ["Ta", 0.2946, 0.1265, 0.1752], ["O", 0.2938, 0.2759, 0.0924], ["Sc", 0.6827, 0.0344, 0.5847], ["O", 0.2042, 0.7339, 0.6207], ["O", 0.7302, 0.2389, 0.8532], ["O", 0.8287, 0.0188, 0.4697], ["O", 0.6636, 0.7439, 0.3287], ["O", 0.1461, 0.4158, 0.9691], ["O", 0.6175, 0.9587, 0.18], ["Sc", 0.4004, 0.0463, 0.6043], ["O", 0.9375, 0.3231, 0.2518], ["O", 0.5963, 0.364, 0.5676], ["Ta", 0.3201, 0.5001, 0.3824], ["Ta", 0.1026, 0.6837, 0.2201], ["Sc", 0.5682, 0.134, 0.8393], ["O", 0.1898, 0.0502, 0.0666], ["O", 0.4469, 0.7116, 0.6015], ["O", 0.2387, 0.1778, 0.8895], ["Ta", 0.1589, 0.6931, 0.9529], ["Ta", 0.1676, 0.8946, 0.6383], ["O", 0.9959, 0.0843, 0.3217], ["Ta", 0.9841, 0.4303, 0.9199], ["O", 0.0179, 0.5353, 0.5554], ["N", 0.0215, 0.7443, 0.078], ["Ta", 0.8821, 0.6741, 0.0042], ["O", 0.6749, 0.0463, 0.9607], ["O", 0.2049, 0.192, 0.2939], ["O", 0.8519, 0.78, 0.868], ["O", 0.6671, 0.4503, 0.7943], ["Ta", 0.9478, 0.9203, 0.4011], ["Ta", 0.6528, 0.4746, 0.4468], ["O", 0.4951, 0.2832, 0.7843], ["O", 0.1442, 0.346, 0.7143], ["N", 0.7871, 0.1973, 0.6267], ["O", 0.5408, 0.2404, 0.9973], ["O", 0.9057, 0.4016, 0.7685], ["Ta", 0.0451, 0.2374, 0.3392], ["O", 0.3148, 0.9689, 0.2535], ["Ta", 0.9183, 0.922, 0.8176], ["Ta", 0.5147, 0.2331, 0.3705], ["O", 0.7426, 0.1993, 0.1217], ["N", 0.0476, 0.9668, 0.5384], ["O", 0.1151, 0.8311, 0.3133], ["O", 0.2361, 0.8443, 0.9554], ["N", 0.0264, 0.2535, 0.5129], ["O", 0.2622, 0.6367, 0.832], ["O", 0.6409, 0.3333, 0.3272], ["O", 0.658, 0.4293, 0.0479], ["O", 0.9084, 0.0207, 0.953], ["Ta", 0.3313, 0.6167, 0.6762], ["N", 0.4297, 0.0355, 0.0], ["Ta", 0.8155, 0.1625, 0.9768], ["Sc", 0.889, 0.5972, 0.4451], ["Ta", 0.7226, 0.83, 0.2049], ["N", 0.2122, 0.6096, 0.0937], ["Ta", 0.2802, 0.006, 0.9289], ["O", 0.4193, 0.4679, 0.9698], ["O", 0.9445, 0.2693, 0.9726], ["O", 0.8209, 0.9695, 0.6962], ["Ta", 0.1176, 0.4113, 0.5571], ["O", 0.906, 0.7706, 0.4563], ["O", 0.066, 0.8547, 0.7801], ["Ta", 0.1833, 0.1788, 0.7385], ["O", 0.2488, 0.6509, 0.3428], ["O", 0.0244, 0.6053, 0.8823], ["N", 0.2668, 0.0015, 0.7436], ["O", 0.3976, 0.3309, 0.4289], ["O", 0.8699, 0.891, 0.2453], ["N", 0.0261, 0.1076, 0.7388], ["Sc", 0.7836, 0.3968, 0.1786], ["O", 0.3157, 0.2047, 0.6237], ["N", 0.886, 0.499, 0.0371], ["Ta", 0.5593, 0.7425, 0.4724], ["O", 0.4392, 0.782, 0.3574], ["O", 0.8017, 0.4469, 0.5457], ["O", 0.9968, 0.5918, 0.2956], ["O", 0.6799, 0.6273, 0.5202], ["O", 0.6103, 0.8833, 0.5247], ["O", 0.7678, 0.5119, 0.3255], ["O", 0.5377, 0.1163, 0.4855]]}, "structure_after_r2scan": {"lattice_angstrom": [[11.227, 0.042, -0.124], [0.042, 11.329, 0.141], [-0.124, 0.141, 11.262]], "sites_fractional": [["Sc", 0.4276, 0.3528, 0.6315], ["O", 0.4414, 0.4908, 0.7539], ["N", 0.7469, 0.7529, 0.0795], ["O", 0.4917, 0.5392, 0.4052], ["Ta", 0.7678, 0.3446, 0.6764], ["Ta", 0.5479, 0.3973, 0.8989], ["Ta", 0.2731, 0.441, 0.0628], ["Ta", 0.2856, 0.8516, 0.3714], ["O", 0.5507, 0.0276, 0.7066], ["O", 0.3311, 0.4533, 0.2247], ["N", 0.2876, 0.4944, 0.566], ["Ta", 0.5686, 0.1151, 0.1027], ["N", 0.4586, 0.1643, 0.2284], ["O", 0.1637, 0.4008, 0.3939], ["N", 0.2895, 0.9315, 0.5147], ["Ta", 0.9421, 0.1111, 0.5699], ["Ta", 0.2884, 0.1244, 0.1723], ["O", 0.279, 0.275, 0.0927], ["Sc", 0.6848, 0.0277, 0.5867], ["O", 0.2158, 0.7307, 0.6315], ["O", 0.7357, 0.2174, 0.8309], ["O", 0.8218, 0.9949, 0.4713], ["O", 0.662, 0.7537, 0.3273], ["O", 0.1262, 0.4124, 0.974], ["O", 0.6188, 0.9761, 0.1916], ["Sc", 0.4014, 0.0447, 0.6073], ["O", 0.94, 0.3236, 0.2573], ["O", 0.595, 0.3533, 0.5571], ["Ta", 0.323, 0.5005, 0.3814], ["Ta", 0.1024, 0.6885, 0.2153], ["Sc", 0.5623, 0.1235, 0.8449], ["O", 0.1906, 0.0409, 0.0643], ["O", 0.4601, 0.6935, 0.6082], ["O", 0.2318, 0.1718, 0.8886], ["Ta", 0.1637, 0.7042, 0.9467], ["Ta", 0.1758, 0.8897, 0.6488], ["O", 0.991, 0.0982, 0.3859], ["Ta", 0.9718, 0.4499, 0.9163], ["O", 0.0162, 0.536, 0.5542], ["N", 0.0272, 0.7601, 0.0727], ["Ta", 0.8809, 0.7, 0.9999], ["O", 0.6747, 0.0497, 0.9723], ["O", 0.1917, 0.1812, 0.2895], ["O", 0.8635, 0.8042, 0.8621], ["O", 0.664, 0.431, 0.7756], ["Ta", 0.9468, 0.9022, 0.4094], ["Ta", 0.6554, 0.4634, 0.4322], ["O", 0.4903, 0.2722, 0.7778], ["O", 0.1565, 0.3505, 0.7226], ["N", 0.7942, 0.1917, 0.603], ["O", 0.5395, 0.2479, 0.9885], ["O", 0.9049, 0.3971, 0.7641], ["Ta", 0.0516, 0.2515, 0.3538], ["O", 0.313, 0.9694, 0.262], ["Ta", 0.9411, 0.9448, 0.8128], ["Ta", 0.5086, 0.2307, 0.3751], ["O", 0.7306, 0.2039, 0.1212], ["N", 0.0387, 0.9369, 0.5568], ["O", 0.1109, 0.8303, 0.3213], ["O", 0.2672, 0.8365, 0.9653], ["N", 0.0338, 0.2637, 0.5298], ["O", 0.2633, 0.63, 0.8368], ["O", 0.6337, 0.3241, 0.3243], ["O", 0.6534, 0.4351, 0.0206], ["O", 0.9202, 0.0397, 0.9481], ["Ta", 0.339, 0.6094, 0.6827], ["N", 0.4319, 0.0462, 0.0042], ["Ta", 0.809, 0.1646, 0.9732], ["Sc", 0.8861, 0.5828, 0.4324], ["Ta", 0.7248, 0.8474, 0.2096], ["N", 0.2053, 0.6101, 0.0909], ["Ta", 0.2875, 0.0023, 0.9314], ["O", 0.4066, 0.4634, 0.9759], ["O", 0.9042, 0.302, 0.9943], ["O", 0.8293, 0.9803, 0.6971], ["Ta", 0.1199, 0.4141, 0.5655], ["O", 0.8982, 0.7545, 0.4497], ["O", 0.0901, 0.8543, 0.8076], ["Ta", 0.1857, 0.179, 0.7343], ["O", 0.2507, 0.6516, 0.3393], ["O", 0.0225, 0.6145, 0.8786], ["N", 0.2785, 0.0019, 0.7469], ["O", 0.3914, 0.329, 0.4301], ["O", 0.8757, 0.9065, 0.2475], ["N", 0.0349, 0.097, 0.7261], ["Sc", 0.7906, 0.4004, 0.1458], ["O", 0.3145, 0.2033, 0.6175], ["N", 0.8758, 0.5267, 0.0304], ["Ta", 0.5675, 0.7364, 0.4753], ["O", 0.4375, 0.7829, 0.371], ["O", 0.8035, 0.4328, 0.5308], ["O", 0.9959, 0.5937, 0.2847], ["O", 0.6876, 0.6147, 0.5067], ["O", 0.6188, 0.8688, 0.5406], ["O", 0.763, 0.5039, 0.3078], ["O", 0.5354, 0.1075, 0.4848]]}, "run_times": ["r²SCAN and HSE06 on the channel's crystal in our DFT code (8 atoms): 26 s on 16 vCPUs (Intel Xeon).", "melt, quench and vibrations of the glass with PET-MAD, 6 runs (96 atoms): 1,120 to 2,317 s each on 4 vCPUs (AMD EPYC, Intel Xeon).", "r²SCAN relaxation of the glass in our DFT code, 6 runs (96 atoms): 196 to 384 s each on 16 vCPUs (AMD EPYC, Intel Xeon).", "levels of the glass in our DFT code, once with HSE06 and twice with dielectric-dependent PBE0, 6 runs (96 atoms): 262 to 320 s each on 16 vCPUs (AMD EPYC, Intel Xeon).", "melt and quench of the insulator on the channel with PET-MAD, 10 runs (214 atoms): 662 to 1,153 s each on 16 vCPUs (AMD EPYC, Intel Xeon).", "r²SCAN relaxation of the stack in our DFT code, 10 runs (214 atoms): 136 to 565 s each on 16 vCPUs (AMD EPYC, Intel Xeon)."]}